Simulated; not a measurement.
{"formula": "TlHgAuTe2", "space_group": "P2/c", "property": "plasma frequency and Fermi velocity", "method": {"name": "r²SCAN+rVV10", "program": "The DFT code and BoltzTraP2 26.3.1", "known_error": "In our tests on 28 metals, its plasma frequencies missed the measured ones by 13% in the median and were mostly too high, most of all in the magnets Fe and FeSn, at 1.7 and 2.6 times the measured."}, "notes": ["BoltzTraP2 interpolated the bands from 3930 irreducible k-points. The sums over the Fermi surface are at 300 K, without spin–orbit coupling. The plasma frequency is Drude's, unscreened. All electrons are taken to have one mean free path λ, which isn't calculated. Correlations that make electrons heavier are left out."], "caution": "Some of these results are doubtful; see the notes after them.", "values": {"plasma_frequency_eV": 0.51, "rms_fermi_velocity_1e5_m_per_s": 3.24, "resistivity_times_mean_free_path_1e-16_ohm_m2": 714, "lowest_plasma_frequency_eV": 0.49, "highest_plasma_frequency_eV": 0.54, "resistivity_times_mean_free_path_along_best_axis_1e-16_ohm_m2": 661, "resistivity_times_mean_free_path_along_worst_axis_1e-16_ohm_m2": 786}, "structure": {"cell": {"a": 5.148, "b": 7.565, "c": 8.183, "beta": 99.74}, "sites": [["Tl", "2e", 0, 0.4209, 0.25], ["Hg", "2f", 0.5, 0.0097, 0.25], ["Au", "2b", 0.5, 0.5, 0], ["Te", "4g", 0.2347, 0.2025, 0.9676]], "relaxed_in": "r²SCAN+rVV10", "starting_structure": "a calculated one from the Alexandria database"}, "ground_state": {"method": "r²SCAN+rVV10", "program": "dft", "energy_above_hull_meV_per_atom": 55, "magnetic_order": "none"}, "notes_on_the_results": {"notes": ["The plasma frequency is 0.54 eV normal to the bc plane, 0.49 along b and 0.49 along c, with a root mean square of 0.51. On their own k-mesh, these sums have 0.030 states per eV and atom at the Fermi level.", "The resistivity times λ is 661 × 10⁻¹⁶ Ω m² at 22° from [10−1], 707 at 4° from [101] and 786 along b, with a harmonic mean of 714.", "In this method it has few carriers, whose number rests on a slight overlap of the bands, so these figures are only rough.", "The remaining notes are on the crystal's structure and ground state.", "The ground state's bands, in r²SCAN+rVV10, touch or overlap only slightly, and that functional can close a real gap."]}, "run_times": {"this_property": ["r²SCAN+rVV10 single point with band energies, 11 runs (10 atoms, 144 k-points): from 17 s (bands at 320 k-points) to 92 s (bands at 1,310 k-points) on 16 vCPUs, summing to 7.4 min.", "BoltzTraP2, band interpolation and Boltzmann transport, 4 runs (10 atoms, 3 bands): from 2 s (78 irreducible k-points) to 8 s (1,407 irreducible k-points) on 4 vCPUs (AMD EPYC), summing to 15 s.", "BoltzTraP2, band interpolation and Boltzmann transport (10 atoms, 3 bands, 3,930 irreducible k-points): 29 s on 32 vCPUs (AMD EPYC).", "Together these used 2.2 vCPU-hours."]}}